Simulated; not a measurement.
{"formula": "Ni2AlSi", "space_group": "P6_3/mmc", "property": "phonon-limited electrical resistivity", "method": {"name": "Harmonic phonons and their coupling to the electrons by linear response in r²SCAN, without spin–orbit coupling, and then the Boltzmann equation, whose result our own script scales to the converged plasma energy", "program": "dft", "known_error": "In our tests it gave 0.35 to 1.6 times the measured resistivities of 37 compounds, and typically 0.85 times."}, "notes": ["The mesh of phonons stands for a supercell 11 Å wide. The electrons' smearing of 0.4 eV, with which the phonons were calculated, can hide a weak charge-density wave. For the sums over the Fermi surface, the phonons and their coupling were interpolated onto a much denser mesh.", "The resistivity that is given without an axis is the inverse of the conductivity's mean over directions, the mean free path is a mean too, and the plasma energy a root mean square.", "The wire is a square one along the best of three directions at right angles, whose walls scatter every electron diffusely. Wires in other directions may differ: in our two tests on cubic metals, they gave up to 7% more in NiAl, and about twice as much in ReO₃.", "In our tests on 20 superconductors, λ in r²SCAN was typically 1.5 times the value inferred from experiment."], "caution": "Some of these results are doubtful; see the notes after them.", "values": {"resistivity_300K_microohm_cm": 5.8, "resistivity_by_axis_300K_microohm_cm": {"a": 4.9, "c": 9.1}, "resistivity_rise_300K_percent_per_K": 0.4, "resistivity_77K_microohm_cm": 0.55, "resistivity_of_8nm_wire_along_best_of_three_axes_300K_microohm_cm": 15, "current_weighted_mean_free_path_300K_nm": 20, "drude_lifetime_300K_fs": 25, "electronic_thermal_conductivity_by_wiedemann_franz_300K_W_per_m_K": 130, "plasma_energy_eV": 5.9, "plasma_energy_by_axis_eV": {"a": 6.4, "c": 4.7}, "root_mean_square_fermi_speed_1e6_m_per_s": 0.78, "states_of_both_spins_at_fermi_level_per_eV_per_atom": 0.26, "electron_phonon_coupling_lambda": 0.18, "transport_electron_phonon_coupling": 0.18, "phonon_energy_below_which_half_of_the_transport_coupling_lies_meV": 25, "phonon_energy_below_which_half_of_the_resistivity_at_77K_lies_meV": 21}, "structure": {"cell": {"a": 3.826, "c": 7.564}, "sites": [["Ni", "4f", "1/3", "2/3", 0.5831], ["Al", "2c", "1/3", "2/3", 0.25], ["Si", "2a", 0, 0, 0]], "relaxed_in": "r²SCAN", "starting_structure": "a calculated one from the Alexandria database"}, "ground_state": {"method": "r²SCAN", "program": "dft", "energy_above_hull_meV_per_atom": 0, "magnetic_order": "none"}, "notes_on_the_results": {"notes": ["In μΩ cm, the resistivity is 1207 times the transport coupling, λ_tr, over the square of the plasma energy in eV, times 0.90 for how fully 300 K excites the phonons, and times 0.99 for the rest: the current favours the states that scatter least, and the bands change within kT of the Fermi level. The rise with temperature and the value at 77 K are by Ziman's formula, which at 77 K lay 10 to 80% above the full Boltzmann equation in our tests.", "The mean free path isn't scaled to the converged plasma energy, and its convergence with the mesh for the Fermi surface wasn't checked. With an eighth of the points on the mesh for the Fermi surface, the resistivity comes out 2% lower, and the wire's differs by 1%. The full mesh's density of states is within 3% of the converged one. The phonons' own mesh wasn't refined. At q = (0.5, 0, 0) and q = (0.5, 0, 0.5) in the reciprocal axes of the cell that is given, where a distortion would double the primitive cell, the phonons are merely interpolated, so an instability there could be missed."]}, "run_times": {"this_property": ["r²SCAN single point, 2 runs (8 atoms): 5 s (108 k-points) and 11 s (1,183 k-points) on 4 vCPUs (Intel Xeon).", "r²SCAN relaxation (8 atoms, 500 k-points, 4 steps): 14 s on 4 vCPUs (Intel Xeon).", "r²SCAN DFPT electron–phonon coupling with its ground state, Boltzmann resistivity and Eliashberg equations (8 atoms, 486 k-points, 18-point q-mesh, 9,216-point fine k- and q-mesh): 9.5 min on 60 vCPUs (Intel Xeon).", "Together these used 9.5 vCPU-hours."]}}